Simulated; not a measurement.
{"material": "amorphous Ti₀.₆B₀.₄O₁.₃₁N₀.₃₃ on GaN", "family": "amorphous insulators on GaN and silicon carbide", "design": {"channel": "GaN", "host": "Ti", "guest": "B", "share": 0.4, "nitrogen": 0.2}, "what": "one cell of amorphous Ti₀.₆B₀.₄O₁.₃₁N₀.₃₃", "formula": "Ti27B18N14O60", "method": "Quenched from the melt with the learned potential PET-MAD, which also gave the vibrations, and relaxed with its cell in r²SCAN (our DFT code). The gap with vibrations is from one snapshot, so its difference from the gap at rest is noisy. A gap is at Γ. It passes over one filled level for every 20 anions, and up to as many empty ones that are spread over fewer than ten atoms. The optical permittivity is from r²SCAN in VASP.", "check_against_measurements": {"summary": "Barriers for holes were compared with 18 photoemission values from three groups, mostly of simple oxides on GaN. A change of insulator within one group's values was 0.63 eV off, against 1.03 eV for predicting no change, but among the metal oxides alone it was hardly better than predicting no change. Barriers for electrons failed the same check (1.6 eV off, no better than no change), and oxynitrides, the interface's own dipole and the other properties are unchecked.", "properties": {"barrier for holes": {"bar": "missed, with an error in a change of 0.63 eV, where 0.5 was allowed and predicting no change gives 1.03", "least_change_taken_as_resolved": "0.65 eV"}}, "failed": {"barrier for electrons": "an error in a change of 1.63 eV, against a bar of 0.50 and 1.60 for predicting no change"}}, "known_limit": "Against 12 measured cases on GaN and SiC, ten of this method's conduction edges were within about 0.8 eV, as often high as low. MgO's was about 3 eV too low, and that of an oxide of Al and Ti 1.5 eV too high. So a change in the barrier for electrons between insulators was no better than predicting none.", "caveats": ["By our own rule, a cell is partly crystallised if its cations' strongest Bragg peak is over half a perfect crystal's. Glassy ones have 0.15 to 0.4 of it, and some lie between.", "The hybrid's gaps of these glasses can miss those of real films by about 2 eV either way. Silica's is 9.9 eV against a measured 8.9 (Afanas'ev and Stesmans, 2000), and MgO's barriers on GaN are 2.3 eV for holes and 0.1 for electrons, against a measured 1.2 and 2.8 (Supardan and colleagues, 2019)."], "quench_ps": 15.3, "partly_crystallised": false, "density_g_cm3": 2.961, "optical_permittivity_zz": 4.474, "gap_ev": {"r2scan": 2.689, "hse06": 3.706, "dielectric_dependent_pbe0": 4.236, "dielectric_dependent_pbe0_with_vibrations": 4.134}, "cations": {"B": {"anions_around": 3.0, "median_bond_angstrom": 1.378}, "Ti": {"anions_around": 5.222, "median_bond_angstrom": 1.937}}, "largest_force_left_ev_angstrom": 0.038, "structure_from_learned_potential": {"lattice_angstrom": [[11.402, 0.0, 0.0], [0.0, 11.402, 0.0], [0.0, 0.0, 11.402]], "sites_fractional": [["O", 0.1004, 0.4893, 0.0704], ["O", 0.1806, 0.3233, 0.2923], ["O", 0.3226, 0.6819, 0.7036], ["O", 0.9766, 0.1638, 0.347], ["B", 0.514, 0.9535, 0.506], ["O", 0.816, 0.2629, 0.144], ["Ti", 0.1014, 0.7865, 0.442], ["O", 0.7133, 0.1094, 0.012], ["B", 0.5142, 0.3607, 0.0708], ["N", 0.1507, 0.4325, 0.5142], ["O", 0.6051, 0.4634, 0.3487], ["O", 0.1429, 0.8458, 0.0456], ["Ti", 0.0991, 0.95, 0.6387], ["O", 0.9748, 0.781, 0.3463], ["B", 0.4311, 0.1224, 0.9016], ["O", 0.3247, 0.1802, 0.9168], ["B", 0.2511, 0.3831, 0.5797], ["B", 0.2528, 0.8567, 0.0923], ["B", 0.2584, 0.0647, 0.1858], ["B", 0.3576, 0.99, 0.3695], ["Ti", 0.6413, 0.7931, 0.5736], ["O", 0.3027, 0.1728, 0.1285], ["Ti", 0.0411, 0.2738, 0.9027], ["Ti", 0.5026, 0.383, 0.4818], ["O", 0.2969, 0.9639, 0.1255], ["B", 0.8376, 0.3461, 0.0605], ["Ti", 0.1665, 0.4841, 0.3388], ["O", 0.8109, 0.0182, 0.2057], ["B", 0.0437, 0.383, 0.5355], ["O", 0.3961, 0.384, 0.0773], ["O", 0.7932, 0.861, 0.5118], ["Ti", 0.4114, 0.5101, 0.9341], ["O", 0.7167, 0.2307, 0.326], ["N", 0.1016, 0.9567, 0.4663], ["O", 0.505, 0.8343, 0.486], ["O", 0.7532, 0.8084, 0.7202], ["Ti", 0.6315, 0.0508, 0.8901], ["B", 0.0689, 0.0994, 0.0897], ["N", 0.7761, 0.453, 0.0885], ["O", 0.6223, 0.8878, 0.8826], ["O", 0.323, 0.7595, 0.1013], ["O", 0.558, 0.0591, 0.1897], ["Ti", 0.7083, 0.3737, 0.2403], ["Ti", 0.8207, 0.7628, 0.3847], ["N", 0.8802, 0.8613, 0.0746], ["O", 0.336, 0.8789, 0.3404], ["O", 0.4222, 0.3118, 0.3608], ["N", 0.9416, 0.3318, 0.5489], ["O", 0.5279, 0.8753, 0.1033], ["O", 0.5792, 0.3056, 0.1533], ["O", 0.5599, 0.7088, 0.6941], ["B", 0.8994, 0.5126, 0.3012], ["Ti", 0.6708, 0.5432, 0.0043], ["O", 0.6796, 0.5606, 0.8286], ["O", 0.4347, 0.0286, 0.4545], ["O", 0.8492, 0.4091, 0.3384], ["O", 0.9424, 0.94, 0.6826], ["O", 0.8465, 0.6077, 0.653], ["N", 0.6084, 0.9827, 0.585], ["O", 0.5614, 0.4154, 0.9732], ["Ti", 0.6149, 0.6226, 0.3115], ["Ti", 0.1189, 0.0918, 0.3761], ["Ti", 0.3275, 0.334, 0.2366], ["N", 0.1295, 0.17, 0.0043], ["Ti", 0.7231, 0.5055, 0.6884], ["O", 0.1275, 0.068, 0.1937], ["B", 0.1611, 0.4843, 0.9666], ["O", 0.4288, 0.6203, 0.4954], ["O", 0.1679, 0.0899, 0.6768], ["O", 0.7651, 0.3577, 0.7196], ["O", 0.1306, 0.404, 0.8828], ["O", 0.3626, 0.4267, 0.5679], ["O", 0.6826, 0.6819, 0.4611], ["N", 0.5008, 0.1326, 0.7947], ["O", 0.5885, 0.4914, 0.598], ["O", 0.5587, 0.2606, 0.5546], ["Ti", 0.4429, 0.5851, 0.6536], ["Ti", 0.3538, 0.7291, 0.4082], ["Ti", 0.8555, 0.2337, 0.6792], ["Ti", 0.0047, 0.781, 0.998], ["N", 0.6329, 0.6218, 0.1503], ["O", 0.4714, 0.694, 0.2838], ["B", 0.1928, 0.1854, 0.6104], ["Ti", 0.8073, 0.7174, 0.1295], ["O", 0.2353, 0.2885, 0.6549], ["B", 0.0275, 0.5567, 0.1384], ["O", 0.3045, 0.4936, 0.263], ["B", 0.2556, 0.1762, 0.0135], ["O", 0.1757, 0.1825, 0.4917], ["N", 0.8267, 0.1342, 0.5399], ["O", 0.2907, 0.0757, 0.3115], ["B", 0.2621, 0.7744, 0.6598], ["Ti", 0.4795, 0.7308, 0.1157], ["O", 0.4257, 0.4862, 0.7845], ["B", 0.5146, 0.9977, 0.0954], ["O", 0.9609, 0.0583, 0.067], ["N", 0.0192, 0.5203, 0.2621], ["Ti", 0.7901, 0.0002, 0.6199], ["O", 0.4998, 0.6455, 0.9649], ["O", 0.196, 0.8508, 0.7244], ["O", 0.8224, 0.6073, 0.2932], ["O", 0.7348, 0.8019, 0.2634], ["Ti", 0.5868, 0.1381, 0.6621], ["O", 0.9739, 0.7428, 0.8385], ["O", 0.7431, 0.6997, 0.9735], ["O", 0.2586, 0.5505, 0.9535], ["Ti", 0.9135, 0.7501, 0.696], ["N", 0.9616, 0.6523, 0.0899], ["Ti", 0.7031, 0.1294, 0.1719], ["B", 0.8833, 0.9786, 0.118], ["O", 0.9834, 0.2133, 0.769], ["O", 0.0327, 0.7515, 0.58], ["O", 0.9108, 0.3289, 0.9694], ["Ti", 0.8636, 0.2416, 0.4163], ["O", 0.2654, 0.7954, 0.54], ["N", 0.4873, 0.0517, 0.9862], ["N", 0.7339, 0.1062, 0.7445], ["O", 0.2022, 0.6675, 0.3727], ["Ti", 0.6553, 0.7457, 0.8377]]}, "structure_after_r2scan": {"lattice_angstrom": [[11.351, -0.13, -0.084], [-0.13, 11.454, 0.135], [-0.084, 0.135, 11.403]], "sites_fractional": [["O", 0.1024, 0.5048, 0.0728], ["O", 0.1781, 0.3251, 0.288], ["O", 0.3254, 0.6793, 0.701], ["O", 0.9819, 0.1643, 0.3489], ["B", 0.5141, 0.9451, 0.5063], ["O", 0.8079, 0.2599, 0.1459], ["Ti", 0.1041, 0.7876, 0.443], ["O", 0.7169, 0.1004, 0.0152], ["B", 0.5016, 0.3703, 0.074], ["N", 0.1515, 0.4336, 0.5107], ["O", 0.6039, 0.4591, 0.3527], ["O", 0.1452, 0.8504, 0.0428], ["Ti", 0.099, 0.946, 0.6381], ["O", 0.9752, 0.7801, 0.3472], ["B", 0.4326, 0.1219, 0.9013], ["O", 0.3308, 0.1845, 0.9173], ["B", 0.248, 0.3812, 0.5803], ["B", 0.256, 0.8613, 0.091], ["B", 0.2624, 0.0665, 0.1857], ["B", 0.3584, 0.9861, 0.3697], ["Ti", 0.6433, 0.789, 0.5728], ["O", 0.308, 0.176, 0.1293], ["Ti", 0.0412, 0.28, 0.906], ["Ti", 0.5023, 0.3799, 0.4849], ["O", 0.301, 0.9679, 0.1253], ["B", 0.8361, 0.3459, 0.0653], ["Ti", 0.1645, 0.4849, 0.3369], ["O", 0.8227, 0.012, 0.2083], ["B", 0.0434, 0.383, 0.5331], ["O", 0.3835, 0.3939, 0.0754], ["O", 0.7928, 0.8606, 0.5104], ["Ti", 0.4086, 0.5206, 0.9308], ["O", 0.7156, 0.2206, 0.3263], ["N", 0.1081, 0.9582, 0.467], ["O", 0.5063, 0.8278, 0.4828], ["O", 0.7516, 0.8053, 0.7216], ["Ti", 0.6317, 0.0487, 0.8903], ["B", 0.0731, 0.1036, 0.0883], ["N", 0.7737, 0.4492, 0.092], ["O", 0.617, 0.888, 0.8749], ["O", 0.3252, 0.7646, 0.1008], ["O", 0.5603, 0.0576, 0.1908], ["Ti", 0.7016, 0.364, 0.2436], ["Ti", 0.8207, 0.763, 0.3851], ["N", 0.882, 0.8647, 0.0682], ["O", 0.3362, 0.8764, 0.3373], ["O", 0.4162, 0.3106, 0.3674], ["N", 0.9406, 0.3303, 0.5461], ["O", 0.5343, 0.8761, 0.1032], ["O", 0.5621, 0.3151, 0.1602], ["O", 0.5605, 0.7011, 0.6914], ["B", 0.8942, 0.5111, 0.3011], ["Ti", 0.6738, 0.5428, 0.0053], ["O", 0.6841, 0.5589, 0.8331], ["O", 0.4342, 0.0214, 0.4581], ["O", 0.8441, 0.406, 0.3379], ["O", 0.941, 0.9341, 0.6832], ["O", 0.8433, 0.6092, 0.6499], ["N", 0.6086, 0.9751, 0.5862], ["O", 0.5533, 0.4245, 0.9778], ["Ti", 0.6152, 0.6169, 0.3113], ["Ti", 0.1258, 0.0953, 0.3764], ["Ti", 0.3262, 0.3384, 0.2386], ["N", 0.1345, 0.1766, 0.0034], ["Ti", 0.7219, 0.5058, 0.6916], ["O", 0.1311, 0.0692, 0.1925], ["B", 0.1605, 0.4969, 0.9694], ["O", 0.4234, 0.6124, 0.4915], ["O", 0.1585, 0.0891, 0.676], ["O", 0.7676, 0.3589, 0.7194], ["O", 0.1289, 0.4132, 0.8899], ["O", 0.363, 0.4182, 0.5722], ["O", 0.6815, 0.6802, 0.4587], ["N", 0.4995, 0.1269, 0.7926], ["O", 0.5863, 0.489, 0.6013], ["O", 0.567, 0.2573, 0.5528], ["Ti", 0.4398, 0.5808, 0.6502], ["Ti", 0.3534, 0.7246, 0.4012], ["Ti", 0.854, 0.236, 0.6784], ["Ti", 0.0048, 0.7845, 0.9975], ["N", 0.6308, 0.6208, 0.1486], ["O", 0.4742, 0.6938, 0.2813], ["B", 0.1894, 0.1854, 0.6115], ["Ti", 0.8049, 0.7214, 0.1303], ["O", 0.2211, 0.2903, 0.6593], ["B", 0.0252, 0.5627, 0.1404], ["O", 0.3063, 0.496, 0.2666], ["B", 0.2615, 0.182, 0.0136], ["O", 0.189, 0.1827, 0.4912], ["N", 0.832, 0.1294, 0.5403], ["O", 0.2951, 0.0736, 0.3111], ["B", 0.2672, 0.7724, 0.6547], ["Ti", 0.4813, 0.7325, 0.1132], ["O", 0.4223, 0.4847, 0.7856], ["B", 0.5163, 0.9974, 0.0966], ["O", 0.9643, 0.0621, 0.0636], ["N", 0.0142, 0.5193, 0.2613], ["Ti", 0.7903, 0.9964, 0.6221], ["O", 0.502, 0.6565, 0.9555], ["O", 0.206, 0.851, 0.717], ["O", 0.8193, 0.606, 0.2953], ["O", 0.7377, 0.8022, 0.2599], ["Ti", 0.5846, 0.1308, 0.6591], ["O", 0.9751, 0.7406, 0.8394], ["O", 0.7412, 0.704, 0.9736], ["O", 0.2578, 0.5644, 0.9495], ["Ti", 0.9112, 0.7508, 0.6977], ["N", 0.9576, 0.6572, 0.0925], ["Ti", 0.7118, 0.1177, 0.1747], ["B", 0.8896, 0.9788, 0.1155], ["O", 0.9784, 0.2175, 0.7742], ["O", 0.0342, 0.7577, 0.5819], ["O", 0.915, 0.3302, 0.9805], ["Ti", 0.8669, 0.2361, 0.4157], ["O", 0.2676, 0.7885, 0.5341], ["N", 0.4884, 0.0499, 0.9857], ["N", 0.7317, 0.1042, 0.7408], ["O", 0.1986, 0.6664, 0.3692], ["Ti", 0.6463, 0.744, 0.8406]]}, "run_times": ["r²SCAN and HSE06 on the channel's crystal in our DFT code (4 atoms): 11 s on 16 vCPUs (Intel Xeon).", "melt, quench and vibrations of the glass with PET-MAD, 6 runs (119 atoms): 1,343 to 1,456 s each on 4 vCPUs (Intel Xeon).", "r²SCAN relaxation of the glass in our DFT code, 6 runs (119 atoms): 259 to 943 s each on 16 vCPUs (AMD EPYC, Intel Xeon).", "levels of the glass in our DFT code, once with HSE06 and twice with dielectric-dependent PBE0, 6 runs (119 atoms): 403 to 967 s each on 16 vCPUs (AMD EPYC, Intel Xeon).", "melt and quench of the insulator on the channel with PET-MAD, 10 runs (300 atoms): 793 to 1,787 s each on 16 vCPUs (AMD EPYC, Intel Xeon).", "r²SCAN relaxation of the stack in our DFT code, 10 runs (390 atoms): 435 to 872 s each on 16 vCPUs (AMD EPYC, Intel Xeon)."]}